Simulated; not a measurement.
{"series": "Core levels after adsorption of ethyl compounds, EtX, on fluorinated monoclinic HfO₂(-111), with 18.3 F per nm²", "what_changes": "the head group X", "about": "These values are gathered from the members' own records, and the series may have further members that aren't given here. A pair of members is compared in the methods that have both. The methods disagree on it if two put it in opposite orders, each by more than any stated margin, and it's otherwise too close to tell if one is within that margin. Signs are counted likewise. A percentage is null where the mean size is within the margin. Agreement between methods doesn't show that they're right.", "quantities": [{"quantity": "O 1s binding energy from the clean face's vacuum level, in eV", "methods_and_checks": ["Plane-wave PAW DFT in VASP 6.6.1, as the difference of total energies with and without a core hole, corrected on a surface for the hole's periodic images. Each functional takes the same structure, which r²SCAN+rVV10 in our DFT code relaxed, mostly from a learned potential's proposal. Each element's binding energies are tied to one measured line, so the functionals' agreement on their size shows little, and it's their changes between members that test them. The runs have a frozen core, and on our test molecules r²SCAN's 2p shifts of Al, Si, P and S were on average 6 to 7% larger than all-electron PySCF's, by up to 0.6 eV, and some metals' were off by as large a share or more. A small shift whose initial- and final-state parts nearly cancel can be off by a larger one. A member with unlike atoms of an element gives the sort that its note names. Unless the quantity names an element, that atom can be of another element from one member to the next, as the one that binds comes first. Outside metals each face has its own zero, its vacuum level, so a change of binding energy between faces includes that of their potentials, and spectra wouldn't show it as it stands. Members can differ in their site and coverage, and their own records have the known errors."], "members": [{"member": "EtOH", "note": "1s of O in EtOH, bonded to H and C, and to Hf of the surface; its sort is unchecked against measurements", "r²SCAN": 539.78, "HSE06": 539.83, "PBEsol": 539.73}, {"member": "EtCOOH", "note": "1s of O in EtCOOH, bonded to C, and to Hf of the surface; its sort is unchecked against measurements", "r²SCAN": 539.21, "HSE06": 539.25, "PBEsol": 539.17}], "agreement": {"margin": 0.1, "all methods": {"on_each_member's_sign": {"agree": 2, "disagree": 0}, "on_each_pair's_order": {"agree": 1, "disagree": 0}}, "HSE06 against r²SCAN": {"on_each_member's_sign": {"agree": 2, "disagree": 0}, "on_each_pair's_order": {"agree": 1, "disagree": 0}, "mean_difference": 0.045, "mean_absolute_difference_as_percent_of_the_mean_size": 0.0, "mean_absolute_difference_in_changes_between_members_as_percent_of_their_mean_size": 1.8}, "PBEsol against r²SCAN": {"on_each_member's_sign": {"agree": 2, "disagree": 0}, "on_each_pair's_order": {"agree": 1, "disagree": 0}, "mean_difference": -0.045, "mean_absolute_difference_as_percent_of_the_mean_size": 0.0, "mean_absolute_difference_in_changes_between_members_as_percent_of_their_mean_size": 1.8}}}, {"quantity": "shift of the named atom's line from the free molecule's, in eV", "methods_and_checks": ["Plane-wave PAW DFT in VASP 6.6.1, as the difference of total energies with and without a core hole, corrected on a surface for the hole's periodic images. Each functional takes the same structure, which r²SCAN+rVV10 in our DFT code relaxed, mostly from a learned potential's proposal. Each element's binding energies are tied to one measured line, so the functionals' agreement on their size shows little, and it's their changes between members that test them. The runs have a frozen core, and on our test molecules r²SCAN's 2p shifts of Al, Si, P and S were on average 6 to 7% larger than all-electron PySCF's, by up to 0.6 eV, and some metals' were off by as large a share or more. A small shift whose initial- and final-state parts nearly cancel can be off by a larger one. A member with unlike atoms of an element gives the sort that its note names. Unless the quantity names an element, that atom can be of another element from one member to the next, as the one that binds comes first. Outside metals each face has its own zero, its vacuum level, so a change of binding energy between faces includes that of their potentials, and spectra wouldn't show it as it stands. Members can differ in their site and coverage, and their own records have the known errors."], "members": [{"member": "EtOH", "note": "1s of O in EtOH, bonded to H and C, and to Hf of the surface; counted from free EtOH's O bonded to H and C; its sort is unchecked against measurements", "r²SCAN": 1.01, "HSE06": 1.07, "PBEsol": 0.9}, {"member": "EtSH", "note": "2p3/2 of S in EtSH, bonded to H and C, and to Hf of the surface; counted from free EtSH's S bonded to H and C; its sort is unchecked against measurements", "r²SCAN": 0.64, "HSE06": 0.69, "PBEsol": 0.56}, {"member": "EtCOOH", "note": "1s of O in EtCOOH, bonded to C, and to Hf of the surface; counted from free EtCOOH's O bonded to C; its sort is unchecked against measurements", "r²SCAN": 1.16, "HSE06": 1.19, "PBEsol": 1.04}], "agreement": {"margin": 0.1, "all methods": {"on_each_member's_sign": {"agree": 3, "disagree": 0}, "on_each_pair's_order": {"agree": 3, "disagree": 0}}, "HSE06 against r²SCAN": {"on_each_member's_sign": {"agree": 3, "disagree": 0}, "on_each_pair's_order": {"agree": 3, "disagree": 0}, "mean_difference": 0.0467, "mean_absolute_difference_as_percent_of_the_mean_size": 5.0, "mean_absolute_difference_in_changes_between_members_as_percent_of_their_mean_size": 5.8}, "PBEsol against r²SCAN": {"on_each_member's_sign": {"agree": 3, "disagree": 0}, "on_each_pair's_order": {"agree": 3, "disagree": 0}, "mean_difference": -0.103, "mean_absolute_difference_as_percent_of_the_mean_size": 11.0, "mean_absolute_difference_in_changes_between_members_as_percent_of_their_mean_size": 7.7}}}, {"quantity": "C 1s binding energy from the clean face's vacuum level, in eV", "methods_and_checks": ["Plane-wave PAW DFT in VASP 6.6.1, as the difference of total energies with and without a core hole, corrected on a surface for the hole's periodic images. Each functional takes the same structure, which r²SCAN+rVV10 in our DFT code relaxed, mostly from a learned potential's proposal. Each element's binding energies are tied to one measured line, so the functionals' agreement on their size shows little, and it's their changes between members that test them. The runs have a frozen core, and on our test molecules r²SCAN's 2p shifts of Al, Si, P and S were on average 6 to 7% larger than all-electron PySCF's, by up to 0.6 eV, and some metals' were off by as large a share or more. A small shift whose initial- and final-state parts nearly cancel can be off by a larger one. A member with unlike atoms of an element gives the sort that its note names. Unless the quantity names an element, that atom can be of another element from one member to the next, as the one that binds comes first. Outside metals each face has its own zero, its vacuum level, so a change of binding energy between faces includes that of their potentials, and spectra wouldn't show it as it stands. Members can differ in their site and coverage, and their own records have the known errors."], "members": [{"member": "EtOH", "note": "1s of C in EtOH, bonded to 2 H, O and C; its sort is unchecked against measurements", "r²SCAN": 292.87, "HSE06": 292.97, "PBEsol": 292.79}, {"member": "EtSH", "note": "1s of C in EtSH, bonded to 2 H, C and S; its sort is unchecked against measurements", "r²SCAN": 291.53, "HSE06": 291.58, "PBEsol": 291.49}, {"member": "EtCOOH", "note": "1s of C in EtCOOH, bonded to 2 O and C; its own record has a doubt; its sort is unchecked against measurements. Its energy was slow to settle, probably as electrons drifted into a level that the hole pulls down, so every functional's value may include some or all of that transfer.", "HSE06": 296.36, "PBEsol": 295.79}]}, {"quantity": "shift from the substrate's own line, of a surface atom that the species has changed, in eV", "methods_and_checks": ["Plane-wave PAW DFT in VASP 6.6.1, as the difference of total energies with and without a core hole, corrected on a surface for the hole's periodic images. Each functional takes the same structure, which r²SCAN+rVV10 in our DFT code relaxed, mostly from a learned potential's proposal. Each element's binding energies are tied to one measured line, so the functionals' agreement on their size shows little, and it's their changes between members that test them. The runs have a frozen core, and on our test molecules r²SCAN's 2p shifts of Al, Si, P and S were on average 6 to 7% larger than all-electron PySCF's, by up to 0.6 eV, and some metals' were off by as large a share or more. A small shift whose initial- and final-state parts nearly cancel can be off by a larger one. A member with unlike atoms of an element gives the sort that its note names. Unless the quantity names an element, that atom can be of another element from one member to the next, as the one that binds comes first. Outside metals each face has its own zero, its vacuum level, so a change of binding energy between faces includes that of their potentials, and spectra wouldn't show it as it stands. Members can differ in their site and coverage, and their own records have the known errors."], "members": [{"member": "EtOH", "note": "4f7/2 of surface Hf bonded to 3 O and 4 F, and to O of the species; its sort is unchecked against measurements", "r²SCAN": 1.0, "HSE06": 1.04, "PBEsol": 0.94}, {"member": "EtSH", "note": "4f7/2 of surface Hf bonded to 3 O and 4 F, and to S of the species; its sort is unchecked against measurements", "r²SCAN": 0.84, "HSE06": 0.88, "PBEsol": 0.81}, {"member": "EtCOOH", "note": "4f7/2 of surface Hf bonded to 3 O and 4 F, and to O of the species; its sort is unchecked against measurements", "r²SCAN": 1.07, "HSE06": 1.12, "PBEsol": 1.01}], "agreement": {"margin": 0.1, "all methods": {"on_each_member's_sign": {"agree": 3, "disagree": 0}, "on_each_pair's_order": {"agree": 2, "disagree": 0, "too_close_to_tell": 1}}, "HSE06 against r²SCAN": {"on_each_member's_sign": {"agree": 3, "disagree": 0}, "on_each_pair's_order": {"agree": 2, "disagree": 0, "too_close_to_tell": 1}, "mean_difference": 0.0433, "mean_absolute_difference_as_percent_of_the_mean_size": 4.5, "mean_absolute_difference_in_changes_between_members_as_percent_of_their_mean_size": 4.3}, "PBEsol against r²SCAN": {"on_each_member's_sign": {"agree": 3, "disagree": 0}, "on_each_pair's_order": {"agree": 2, "disagree": 0, "too_close_to_tell": 1}, "mean_difference": -0.05, "mean_absolute_difference_as_percent_of_the_mean_size": 5.2, "mean_absolute_difference_in_changes_between_members_as_percent_of_their_mean_size": 13.0}}}]}